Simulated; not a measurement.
{"formula": "SrSi7N10", "space_group": "Pc", "property": "point defect", "of": {"defect": "O on N's site", "site": ["N", "2a", 0.2037, 0.156, 0.3335]}, "method": {"name": "HSE06 supercell at one k-point, with the atoms held where r²SCAN left them after a search in PBEsol, and corrected for its size", "program": "VASP 6.6.1, with our DFT code for the band gap and the permittivities, and pydefect 0.10.1 for the correction"}, "notes": ["Only the nearest neighbours are listed, so longer bonds may be left out.", "The remaining notes are on the crystal's structure and ground state.", "The gap in r²SCAN is typically 20 to 30% too narrow, by our tests."], "caution": "Some of these results are doubtful; see the notes after them.", "values": {"host_band_gap_eV": 5.32, "stable_charges": [1, -1], "transition_levels": [{"charges": "+1/-1", "above_valence_band_eV": 3.86, "below_conduction_band_eV": 1.47}]}, "structure": {"cell": {"a": 6.835, "b": 6.729, "c": 9.61, "beta": 106.11}, "sites": [["Sr", "2a", 0.005, 0.0507, 0.0054], ["Si", "2a", 0.1015, 0.3761, 0.3556], ["Si", "2a", 0.2852, 0.3654, 0.6721], ["Si", "2a", 0.4121, 0.0258, 0.3372], ["Si", "2a", 0.467, 0.3708, 0.9773], ["Si", "2a", 0.5972, 0.0267, 0.649], ["Si", "2a", 0.6548, 0.3805, 0.2811], ["Si", "2a", 0.8419, 0.395, 0.5913], ["N", "2a", 0.0635, 0.3821, 0.532], ["N", "2a", 0.2037, 0.156, 0.3335], ["N", "2a", 0.2471, 0.416, 0.8405], ["N", "2a", 0.3827, 0.1317, 0.6879], ["N", "2a", 0.4524, 0.4619, 0.1411], ["N", "2a", 0.5043, 0.1175, 0.9931], ["N", "2a", 0.6319, 0.1298, 0.3006], ["N", "2a", 0.6644, 0.4986, 0.4406], ["N", "2a", 0.7952, 0.1659, 0.6437], ["N", "2a", 0.872, 0.422, 0.2263]], "relaxed_in": "r²SCAN", "starting_structure": "a calculated one from the Materials Project"}, "ground_state": {"method": "r²SCAN", "program": "our DFT code", "energy_above_hull_meV_per_atom": 16, "magnetic_order": "none"}, "notes_on_the_results": {"notes": ["Charges from +1 to −1 were calculated, in a supercell of 72 atoms whose images lie 9.6 Å apart. There, at one mean-value k-point, away from Γ, VASP relaxed 14 defect structures with PBEsol, and then, with r²SCAN, the best at each charge that the defect held. A relaxation stops, often at its first step in the second functional, once it is predicted to gain under 4 meV more in the first or 8 meV in the second, and that gain is counted. One that runs out of steps may have up to 50 meV left. The size correction (after Kumagai and Oba) uses a static permittivity of 9 to 25 by axis. Of three sites it is on the one that is lowest at a charge of +1, by 0.73 and 1.26 eV in PBEsol. Its other charges were started only there, and on another site its levels may differ. Of the ten sites that N has, only three were calculated.", "VASP then ran HSE06 on three of the defect's structures and on the perfect cell, with the atoms held. Those are the states that were stable in r²SCAN or might become so, and the hybrid hasn't tested any other charge. The valence-band top is the perfect cell's highest level, moved by r²SCAN's step from its k-point to the true top, and the gap of 5.3 eV is HSE06's by our DFT code.", "As the Fermi level rises through the gap, the defect's charge goes from +1 to −1. (+1/−1) lies 3.86 eV above the valence-band top and 1.47 eV below the conduction-band bottom. It takes more than one electron at once (negative U), and there the charge 0 lies 0.67 eV higher.", "Counting from the valence-band top, the study from r²SCAN's energies, in the same gap, has (+1/−1) at 3.93 eV.", "At a charge of +1, it has 2 Si at 1.67 Å, where N had 2 Si at 1.67 Å. At a charge of −1, it has 1 Si at 1.59 Å, where N had 2 Si at 1.67 Å (of which 1 Si is now 3.58 Å away), and lies 0.4 Å off the site, and one Si atom has moved 1.5 Å away from the defect's site.", "HSE06 often makes so wide a gap too narrow, by a few tenths of an eV or, in the widest, by over 2 eV, so levels may lie further from one edge or both than is given, and one just inside the true gap may be missed."], "on_the_method": {"known_error": "Twenty donors' levels were 0.13 eV from measured ones on average, but the eight deeper than 0.1 eV were 0.3 off and the worst 1.2."}}, "run_times": {"this_property": ["Our DFT code, r²SCAN single point (36 atoms, 24 k-points): 22 s on 4 vCPUs (AMD EPYC).", "Our DFT code, HSE06 single point with band energies (36 atoms, 12 k-points, bands at 1 k-point): 1.8 min on 16 vCPUs (AMD EPYC).", "Our DFT code, r²SCAN single point with band energies (36 atoms, 48 k-points, bands at 4 k-points): 13 s on 16 vCPUs (AMD EPYC).", "Our DFT code, r²SCAN DFPT Γ-point phonons, permittivity and Born charges with their ground state (36 atoms, 24 k-points, further k-points of its own for the field's response): 1.7 min on 16 vCPUs (AMD EPYC).", "pydefect, finite-size charge corrections, 15 runs: 2 to 3 s each on 4 vCPUs (AMD EPYC), summing to 43 s.", "Its runs, timed or not, include those on the perfect crystal, and the semilocal search for the defect's structures."]}}